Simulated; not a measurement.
{"formula": "Rb4KF5", "space_group": "I4/m", "property": "band gap", "method": {"name": "HSE06, without phonons or spin–orbit coupling, but for the values that name the coupling", "program": "dft"}, "notes": ["Coordinates of k are in the reciprocal axes of the conventional cell."], "structure": {"cell": {"a": 8.812, "c": 5.583}, "sites": [["Rb", "8h", 0.2011, 0.4017, 0], ["K", "2a", 0, 0, 0], ["F", "2b", 0, 0, 0.5], ["F", "8h", 0.0962, 0.7099, 0]], "relaxed_in": "r²SCAN", "starting_structure": "a calculated one, made by putting other elements into a structure from the Materials Project or the Crystallography Open Database and relaxing it with the learned potential PET-OMat"}, "values": {"band_gap_eV": 7.71, "gap_type": "indirect", "valence_top_at": "zone-boundary point k = (1, 0, 0)", "conduction_bottom_at": "Γ", "least_direct_gap_eV": 7.75, "least_direct_gap_at": "Γ", "band_gap_with_spin_orbit_eV": 7.7}, "ground_state": {"method": "r²SCAN", "program": "dft", "energy_above_hull_meV_per_atom": 5, "band_gap_eV": 6.43, "magnetic_order": "none"}, "notes_on_the_results": {"notes": ["The gap with spin–orbit coupling is HSE06's, less the 0.01 eV that the coupling takes from the gap in r²SCAN on this structure."], "on_the_method": {"known_error": "In our tests on 19 halides to which it gave over 6 eV, HSE06 was 2 eV narrower than the measured gap on average."}}, "run_times": {"this_property": ["HSE06 single point with band energies (10 atoms, 45 k-points, bands at 5 k-points): 13 s on 16 vCPUs (AMD EPYC).", "r²SCAN+SOC single point with band energies (10 atoms, 45 k-points, with a search for the band edges over many further k-points): 11 s on 16 vCPUs (AMD EPYC).", "Together these used 6.4 vCPU-minutes.", "Of these, the runs added for a study of the band edges with spin–orbit coupling (methods run: r²SCAN+SOC) used 2.9 vCPU-minutes.", "A calculation may also rest on runs that weren't added for it."]}}